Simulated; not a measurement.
{"formula": "Cs2HgCl4", "space_group": "Pnma", "property": "effective masses", "method": {"name": "r²SCAN+rVV10 without spin–orbit coupling or phonons, as the bare bands' conductivity masses, averaged over each edge's carriers at 300 K", "program": "The DFT code and BoltzTraP2 26.3.1", "known_error": "In our tests against HSE06 with spin–orbit coupling, r²SCAN's mean masses were 8% off for the electrons of 12 semiconductors and 13% off for the holes of nine, which were mostly too light."}, "notes": ["A carrier's mass is the harmonic mean over directions.", "The distance to the next band is the least at one k-point, among the states within 0.1 eV of the edge.", "The remaining notes are on the crystal's structure and ground state.", "The gap of a halide in r²SCAN+rVV10 is typically 25 to 35% too narrow, by our tests."], "structure": {"cell": {"a": 9.87, "b": 7.431, "c": 13.136}, "sites": [["Cs", "4c", 0.0187, 0.25, 0.1714], ["Cs", "4c", 0.3848, 0.25, 0.9145], ["Hg", "4c", 0.2877, 0.25, 0.577], ["Cl", "4c", 0.0351, 0.25, 0.9024], ["Cl", "4c", 0.1778, 0.25, 0.4036], ["Cl", "8d", 0.1729, 0.517, 0.6545]], "relaxed_in": "r²SCAN+rVV10", "starting_structure": "a calculated one from the Materials Project"}, "values": {"electron_mass_mₑ": 0.7, "electron_masses_by_direction_mₑ": {"along b": 0.6, "along a": 0.7, "along c": 0.83}, "electron_density_of_states_mass_mₑ": 0.67, "effective_density_of_conduction_states_at_300_K_per_cm3": 1.4e+19, "conduction_bottom_at": "Γ", "distance_to_the_next_conduction_band_eV": 0.24, "hole_mass_mₑ": 1.8, "hole_masses_by_direction_mₑ": {"along b": 0.64, "along c": 19, "along a": 26}, "hole_density_of_states_mass_mₑ": 4.3, "effective_density_of_valence_states_at_300_K_per_cm3": 2.2e+20, "valence_top_at": "Γ", "distance_to_the_next_valence_band_eV": 0.0}, "ground_state": {"method": "r²SCAN+rVV10", "program": "dft", "energy_above_hull_meV_per_atom": 17, "magnetic_order": "none"}, "notes_on_the_results": {"notes": ["The remaining notes are on the crystal's structure and ground state.", "The crystal lies 17 meV per atom above another structure of this formula, one built by analogy with a form of Cs₂CdCl₄, in space group I4/mmm."]}, "run_times": {"this_property": ["r²SCAN+rVV10 single point with band energies, 6 runs (28 atoms, 12 k-points): from 16 s (bands at 20 k-points) to 2.4 min (bands at 320 k-points) on 16 vCPUs (AMD EPYC), summing to 7.2 min.", "BoltzTraP2, band interpolation and Boltzmann transport (28 atoms, 14 bands, 268 irreducible k-points): 9 s on 4 vCPUs (AMD EPYC).", "Together these used 1.9 vCPU-hours."]}}